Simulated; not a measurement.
{"formula": "Sc4PtC2", "space_group": "Cmcm", "property": "relaxed structure and formation energy", "method": {"name": "r²SCAN", "program": "dft", "known_error": "On alloys and other crystals with few anions or none in our tests, it missed measured formation enthalpies by 0.05 eV per atom and volumes by 1.5% on average. Its competing phases and elements may have used any of our builds. Put on one zero, their energies agreed within 0.13 meV per atom in nine of ten, but about one magnetic run in fifty ended in another state."}, "notes": ["A learned potential took the relaxation's first steps, and DFT finished it. No distortion of lower symmetry was looked for, except any that an order of spins or orbitals brings, so the crystal may be unstable against one.", "The values with spin–orbit coupling rest on a further run, with no atom moved and the spins started along c. All the others leave it out.", "The hull is built from a list of measured and predicted phases of these elements, in the same method. Most of those were relaxed by a learned potential and then loosely by DFT, which in a few left the potential's cell as it was.", "In our tests the cohesive energies of 22 transition metals missed by 0.4 eV per atom on average, and a compound carries its elements' errors in proportion.", "The states at the Fermi level are averaged over about 0.1 eV.", "A label such as Sc1 counts that element's sites, in the structure's order.", "The formation energy is relative to hcp Sc (ferromagnetic in r²SCAN, unlike the real metal; the moments lower that metal by about 40 meV per Sc atom), fcc Pt and graphite.", "Our list of phases has no other structure of this formula, so none was compared."], "caution": "Some of these results are doubtful; see the notes after them.", "structure": {"cell": {"a": 3.419, "b": 11.176, "c": 11.826}, "sites": [["Sc", "4a", 0, 0, 0], ["Sc", "4c", 0, 0.433, 0.25], ["Sc", "8f", 0, 0.2644, 0.604], ["Pt", "4c", 0, 0.1153, 0.25], ["C", "8f", 0, 0.366, 0.0633]], "relaxed_in": "r²SCAN", "before_relaxation": {"source": "a calculated one from the Alexandria database", "space_group": "Cmcm", "cell": {"a": 3.417, "b": 11.244, "c": 11.869}, "sites": [["Sc", "4a", 0, 0, 0], ["Sc", "4c", 0, 0.4308, 0.25], ["Sc", "8f", 0, 0.2642, 0.604], ["Pt", "4c", 0, 0.1151, 0.25], ["C", "8f", 0, 0.3661, 0.0625]]}}, "values": {"formation_energy_eV_per_atom": -0.759, "energy_above_hull_meV_per_atom": 69, "cohesive_energy_eV_per_atom": 6.05, "band_gap_eV": 0.0, "states_at_fermi_level_per_eV_per_atom": 0.62, "unenhanced_sommerfeld_coefficient_mJ_per_K2_per_mol_of_atoms": 1.45, "density_g_per_cm3": 5.86, "volume_Å3_per_atom": 16.14, "magnetic_order": "ferromagnetic", "kind_of_order_is_decided_in_this_method": false, "net_moment_μB_per_formula_unit": 1.45, "formation_energy_with_spin_orbit_eV_per_atom": -0.754, "band_gap_with_spin_orbit_eV": 0.0, "states_at_fermi_level_with_spin_orbit_per_eV_per_atom": 0.58, "dimensions_of_bonding": 3, "is_polar": false, "nearest_neighbours_Å": {"Sc–C": 2.28, "Sc–Pt": 2.66}, "neighbours": {"Sc1": "4 C at 2.39 Å, 12 Sc at 3.20 to 3.50 Å and 2 Pt at 3.23 Å", "Sc2": "2 C at 2.33 Å (142° apart), 2 Pt at 2.66 Å and 10 Sc (4 at 3.28, 2 at 3.42 and 4 at 3.50 Å)", "Sc3": "3 C (1 at 2.28 and 2 at 2.30 Å), 2 Pt at 2.78 Å and 10 Sc at 3.01 to 3.45 Å", "Pt": "8 Sc (2 at 2.66, 4 at 2.78 and 2 at 3.23 Å)", "C": "6 Sc at 2.28 to 2.39 Å [CSc₆ octahedron, angles 82 to 96°]"}, "shortest_distances_of_other_pairs_Å": {"Pt–Pt": 3.42}, "lowest_mixture_of_other_formulas": [{"formula": "Sc4C3", "space_group": "I-43d", "share_of_atoms": 0.667, "formation_energy_eV_per_atom": -0.641, "structure_is_from": "the Materials Project"}, {"formula": "Sc3Pt2", "space_group": "P-3m1", "share_of_atoms": 0.238, "formation_energy_eV_per_atom": -1.157, "structure_is_from": "OQMD"}, {"formula": "ScPt", "space_group": "Cmcm", "share_of_atoms": 0.095, "formation_energy_eV_per_atom": -1.32, "structure_is_from": "OQMD"}], "energy_above_that_mixture_meV_per_atom": 69}, "notes_on_the_results": {"notes": ["Through its 4 C, Sc1 shares edges with 4 Sc, and corners with 12 Sc (Sc–C–Sc 92 to 174°). Through its 2 C, Sc2 shares corners with 10 Sc (Sc–C–Sc 90 to 169°). Through its 3 C, Sc3 shares edges with 3 Sc, and corners with 9 Sc (Sc–C–Sc 90 to 174°). That count leaves out Pt.", "The ScPt in the mixture lies 15 meV per atom below a measured form, which is in space group Pm-3m (COD 1523662).", "The magnetic order is undecided, since the lowest states are too close to rank with confidence. DFT often gives a metal weak moments that the real one lacks, so this one's may not be real."]}, "run_times": {"relaxation_and_ground_state": ["The learned potential PET-MAD, first guess at the structure, which DFT may not use (14 atoms): 13 s on 4 vCPUs (Intel Xeon).", "r²SCAN single point, 2 runs (14 atoms): 15 s (192 k-points, light settings) and 23 s (48 k-points, spin-polarised) on 4 vCPUs (AMD EPYC).", "r²SCAN single point, 13 runs (spin-polarised): from 12 s (14 atoms, 192 k-points, light settings) to 96 s (56 atoms, 48 k-points, light settings) on 16 vCPUs (AMD EPYC), summing to 8.0 min.", "r²SCAN relaxation, 6 runs (spin-polarised): from 28 s (14 atoms, 192 k-points, 6 steps) to 2.7 min (28 atoms, 300 k-points, 5 steps) on 16 vCPUs, summing to 6.7 min.", "r²SCAN single point with band energies (14 atoms, 600 k-points, bands at 206 k-points, spin-polarised): 42 s on 16 vCPUs (AMD EPYC).", "r²SCAN single point with density of states (14 atoms, 96 k-points, 768-point k-mesh for the density of states, spin-polarised): 23 s on 16 vCPUs (AMD EPYC).", "r²SCAN+SOC single point with density of states (14 atoms, 96 k-points, 768-point k-mesh for the density of states): 58 s on 16 vCPUs (AMD EPYC).", "Together these used 4.5 vCPU-hours."]}}